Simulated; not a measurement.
{"formula": "CsBiGeS4", "space_group": "P2_1/c", "property": "an insulator's band gap by Slater's half-occupation idea, a semilocal stand-in for GW", "method": {"name": "the DFT-1/2 method, starting from the crystal as relaxed in r²SCAN+rVV10", "program": "VASP 6.6.1; Quantum ESPRESSO 7.5 for the free atoms' tabulated potentials", "run_in": "PBEsol-1/2", "in_general": "Ferreira, Marques and Teles's method (2008) adds to PBEsol the change in an atom's potential on losing half an electron, cut off to give the widest gap. It is self-consistent, without spin–orbit coupling. Against Tran and Blaha's measured gaps (2017), ours average 0.3 eV too wide for 32 semiconductors (at worst 1.0), and too narrow for five wide-gap oxides (0.5), seven wide-gap halides (1.0), and copper(I) oxide and halides (0.9). Quantum ESPRESSO's atomic code gives that change in the potential, and VASP the levels. Our own scripts trim the change, add it to the PAW data, choose the shells and radii, and find the band edges.", "caveats": ["Its base functional and its rule for d shells were kept here partly because the alternatives overshot measured gaps further, and this crystal may have been among those compared."]}, "caution": "Some of these results are doubtful; see the notes after them.", "structure": {"cell": {"a": 6.543, "b": 6.847, "c": 18.995, "beta": 111.41}, "sites": [["Cs", "4e", 0.2103, 0.2523, 0.4667], ["Bi", "4e", 0.3166, 0.7054, 0.2766], ["Ge", "4e", 0.1228, 0.2267, 0.6621], ["S", "4e", 0.1471, 0.1689, 0.7806], ["S", "4e", 0.2267, 0.7547, 0.4096], ["S", "4e", 0.3127, 0.5157, 0.1402], ["S", "4e", 0.3007, 0.008, 0.1496]], "relaxed_in": "r²SCAN+rVV10", "starting_structure": "a measured one from the Crystallography Open Database"}, "values": {"band_gap_in_PBEsol-1/2_in_eV": 2.81, "excess_of_the_least_direct_gap_over_the_band_gap_in_PBEsol-1/2_in_eV": 0.14}, "notes_on_the_results": {"notes": ["Band gap in PBEsol-1/2, by VASP, on the structure that r²SCAN+rVV10 gave: 2.81 eV, indirect, from a point near k = (0.21, 0.18, 0.21) to the zone-boundary point k = (0.5, 0, −1). The least direct gap is 2.95 eV, at the zone-boundary point k = (0.5, 0, −1). Here k is in the reciprocal axes of the conventional cell.", "In plain PBEsol, the valence top's projection on the atoms' orbitals is 88% S p. Half an electron was taken from S 3p.", "The radius was scanned on a coarser k-mesh, where plain PBEsol gives a gap of 1.76 eV. With S 3p's potential cut off at 1.57, 1.83 and 2.14 Å, the gap is 2.68, 2.81 and 2.68 eV, so 1.83 Å was taken.", "With the correction, the projection is 82% S p and 14% Bi s at the valence top, and 43% Bi p, 26% S p and 18% Ge s at the conduction bottom. The tin and lead chalcogenides that we tested have such a top too, and their gaps came out too wide by about 0.6 eV or more, partly for want of spin–orbit coupling.", "Band gap in r²SCAN+rVV10 itself, by our DFT code in the ground state: 2.11 eV, indirect, from a point near k = (0.21, 0.17, 0.25) to the zone-boundary point k = (0.5, 0, −1)."], "on_the_method": {"caveats": ["With the correction, the projection is 82% S p and 14% Bi s at the valence top, and 43% Bi p, 26% S p and 18% Ge s at the conduction bottom. The tin and lead chalcogenides that we tested have such a top too, and their gaps came out too wide by about 0.6 eV or more, partly for want of spin–orbit coupling."]}}, "run_times": {"this_calculation": ["VASP, PBEsol-1/2 ground state and band-edge search, with the coarser runs that choose the correction (28 atoms, 12 k-points): 41 min on 16 vCPUs (AMD EPYC)."]}}